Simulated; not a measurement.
{"material": "amorphous SiO₂/largely crystalline HfO₂ with an oxide layer of 75% Ca and 25% In", "family": "dipole layers between amorphous silica and largely crystalline hafnia", "design": {"dopant": "In", "codopant": "Ca", "share": 75}, "added_cations_1e14_per_cm2": {"Ca": 5.44, "In": 1.81}, "method": "Learned potentials made this structure. NEP89 quenched the two films, and PET-MAD relaxed them, and then, with every mass set to 25 u, melted the middle of the stack at 5000 K, held it at 3200 K for 4.5 ps, cooled it to 1400 K in 9 ps and then to 100 K, and relaxed it. r²SCAN at 500 eV (PAW, Γ point, dipole correction) then relaxed it for up to 12 steps, towards 0.12 eV/Å. Atoms tagged 0 stayed where the potentials put them, and those tagged 2 moved as one body. The undoped stacks' and crystalline oxides' values were calculated beforehand in the DFT code, with the same PAW files. A threshold shift is the vacuum step of a blank, which is the same stack with a layer of HfO₂, less this stack's.", "check_against_measurements": "This method missed its check: for six elements, differences between mean shifts were 0.32 V off, where 0.25 was allowed and predicting no change gives 0.44. That supports a large change's direction, and not its size. The other quantities are unchecked. No measured shift was compared for Ca. No measured shift was compared for In.", "limits": "There is no silicon channel, gate metal or fixed charge, and the layer was put at the interface by hand. The potentials have no explicit long-range electrostatics. PET-MAD's energies favour large dipoles more than r²SCAN's do, so it probably exaggerates differences between layers. The slab's free faces can set its gap. The melt's height is fixed by an assumed volume for each oxide, which the added thickness mostly repeats.", "note": "This is one small glass. Its step scatters from glass to glass by 0.6 to 1.2 V, depending on the layer, so only the mean of many is a prediction. A state's shares are as the DFT code divides it among the atoms, and another division would give other shares.", "zero_of_the_shifts": "The blank only adds HfO₂ to HfO₂, which should shift nothing, yet its vacuum step lies 0.26 ± 0.05 V from that of the stack with no layer, for an unknown cause. So the zero of these shifts is unsure by about that much, and those from the blank were mostly more negative than the measured ones.", "threshold_shift_of_all_cells_V": {"mean": -0.703, "standard_error": 0.071, "cells": 127, "mean_from_the_stack_with_no_layer": -0.442}, "r2SCAN": {"vacuum_step_hafnia_less_silica_eV": -0.924, "slab_gap_eV": 3.606, "highest_filled_state_shares": {"O": 0.93, "Si": 0.01, "Hf": 0.04, "In": 0.0, "Ca": 0.02}, "lowest_empty_state_shares": {"O": 0.56, "Si": 0.03, "Hf": 0.05, "In": 0.3, "Ca": 0.06}, "threshold_shift_V": -0.178, "largest_force_left_eV_per_angstrom": 0.07, "dopants": {"Ca": {"effective_coordination_number": 4.31, "oxygen_bond_angstrom": 2.305, "share_of_its_oxygens_on_Si": 0.72, "share_of_its_oxygens_on_Hf": 0.28}, "In": {"effective_coordination_number": 3.9, "oxygen_bond_angstrom": 2.076, "share_of_its_oxygens_on_Si": 0.29, "share_of_its_oxygens_on_Hf": 0.57}}, "Si_O_Si_bridges": 42, "oxygens_on_one_Si": 12, "O_O_bonds": 0}, "structure_from_the_learned_potentials": {"cell_angstrom": [10.5, 10.5, 28.0], "elements": "O Si O Si O O Si Si O Si O Si O O O O Si O O O O Si Si O O O Si O O O O O Si O O O O Si O O O O Si O O Si Si Si O O O Si O O Si O O O O O O Si Si O O O O O Si Si Si Si O O O O O Hf O Hf O Hf O O O O Hf O O O Hf O O O Hf Hf O O O O O Hf O O O Hf O O O O O Hf Hf Hf Hf Hf Hf O O Hf O O O O Hf Hf O Hf O O Hf O Hf O O O O Hf Hf Hf O O O O O In O Ca O O Ca Ca In O Ca O O Ca Ca O O", "tags": "11000111100000111010100001100110101010001001010000001100100111111111110012121112111122121221121111122122122212211212212221221212222211112212121111111111111111111", "positions_angstrom": [[5.614, 9.693, 15.34], [7.574, 3.824, 10.498], [5.775, 4.204, 5.284], [0.482, 7.724, 5.927], [7.397, 4.171, 7.293], [3.023, 4.162, 9.797], [5.222, 10.275, 10.341], [4.609, 8.48, 14.883], [6.916, 5.177, 9.961], [7.151, 4.893, 5.847], [1.87, 5.605, 8.162], [2.647, 4.184, 8.172], [4.549, 8.046, 6.185], [10.038, 4.964, 7.158], [7.145, 2.685, 9.401], [9.221, 3.906, 10.663], [6.395, 6.641, 9.584], [0.224, 9.252, 5.382], [7.667, 7.626, 9.37], [6.677, 8.81, 7.298], [4.569, 1.186, 10.24], [1.114, 0.074, 5.835], [10.056, 5.0, 5.527], [2.691, 8.866, 8.088], [0.391, 0.531, 7.203], [9.131, 9.134, 14.127], [2.65, 5.38, 10.943], [0.072, 7.45, 7.502], [1.223, 1.496, 5.054], [10.151, 6.065, 9.664], [9.669, 9.234, 11.364], [8.544, 4.627, 5.023], [2.771, 8.448, 9.654], [0.797, 4.043, 5.047], [9.39, 5.785, 12.475], [3.434, 2.932, 5.338], [6.671, 10.088, 9.563], [5.918, 7.465, 6.816], [4.088, 4.281, 7.437], [10.306, 6.548, 5.045], [1.725, 0.637, 15.266], [8.363, 1.619, 7.388], [0.286, 5.98, 8.183], [1.142, 4.988, 11.414], [2.669, 10.062, 5.888], [5.864, 8.206, 12.144], [9.507, 0.617, 8.011], [7.537, 9.067, 8.643], [5.611, 6.534, 8.108], [2.092, 7.518, 5.875], [8.942, 9.605, 8.115], [4.738, 3.371, 6.241], [7.01, 3.368, 11.918], [10.052, 0.771, 9.62], [7.131, 2.637, 7.778], [1.788, 3.089, 7.3], [7.455, 8.193, 12.372], [5.706, 2.26, 7.011], [6.842, 6.506, 5.879], [4.888, 7.858, 13.402], [2.725, 6.91, 10.291], [0.314, 10.236, 10.752], [6.109, 6.074, 15.621], [5.598, 7.15, 10.914], [3.637, 5.047, 12.177], [1.523, 9.272, 10.273], [5.434, 9.77, 11.898], [4.212, 9.07, 9.916], [8.59, 9.354, 12.604], [10.07, 5.303, 11.121], [1.808, 2.898, 5.663], [3.081, 8.616, 6.522], [9.145, 4.84, 15.641], [2.051, 9.016, 22.973], [7.273, 3.151, 17.308], [5.551, 9.013, 22.969], [0.43, 5.468, 17.51], [0.539, 6.997, 18.714], [9.204, 7.94, 19.108], [3.802, 2.616, 22.536], [9.104, 2.688, 19.053], [3.743, 1.43, 18.805], [3.76, 5.381, 17.439], [9.286, 2.278, 14.203], [3.804, 4.085, 21.145], [7.303, 4.084, 21.154], [5.437, 4.058, 17.681], [2.06, 6.572, 22.918], [3.789, 10.356, 17.393], [0.301, 4.088, 21.157], [7.301, 2.611, 22.54], [0.196, 8.283, 16.963], [5.655, 0.189, 19.196], [9.051, 6.572, 22.925], [3.811, 6.757, 18.882], [0.343, 1.576, 18.871], [7.471, 0.335, 17.214], [5.428, 7.992, 18.747], [2.086, 5.558, 19.36], [2.055, 3.764, 22.965], [7.305, 1.359, 20.954], [5.778, 9.558, 17.468], [3.81, 6.614, 20.959], [0.294, 1.362, 20.959], [0.281, 2.934, 17.198], [5.554, 5.203, 21.442], [0.299, 9.334, 21.16], [7.304, 6.612, 20.963], [7.475, 8.299, 17.289], [3.8, 9.334, 21.153], [9.049, 3.763, 22.973], [9.127, 4.216, 17.469], [2.088, 4.165, 17.548], [3.803, 7.865, 22.546], [1.933, 9.7, 16.704], [0.301, 7.867, 22.553], [9.051, 5.204, 21.449], [2.052, 2.76, 19.025], [5.553, 1.32, 22.905], [7.302, 7.864, 22.55], [3.8, 1.359, 20.954], [9.037, 0.169, 19.342], [7.304, 9.331, 21.155], [5.553, 6.57, 22.919], [9.139, 9.419, 17.747], [0.3, 2.616, 22.543], [2.322, 7.995, 18.31], [5.552, 10.448, 21.436], [0.303, 6.614, 20.968], [9.049, 9.015, 22.977], [2.05, 10.451, 21.442], [5.549, 3.762, 22.966], [7.302, 6.859, 18.816], [0.184, 0.27, 17.317], [5.529, 2.663, 19.136], [8.752, 5.419, 19.105], [2.05, 1.324, 22.91], [9.05, 10.451, 21.443], [7.352, 1.685, 18.838], [2.054, 5.204, 21.443], [1.975, 3.959, 15.412], [9.048, 1.321, 22.916], [2.011, 0.253, 19.301], [5.594, 5.433, 19.32], [3.046, 8.866, 15.096], [3.616, 4.06, 14.166], [5.012, 7.272, 15.918], [7.735, 0.495, 14.775], [0.84, 0.717, 11.915], [6.755, 5.741, 17.111], [2.756, 0.388, 13.255], [9.36, 1.886, 11.985], [0.556, 2.344, 15.195], [3.823, 2.29, 13.243], [4.704, 3.001, 11.323], [3.834, 2.818, 17.259], [7.952, 0.331, 12.576], [7.989, 4.316, 13.825], [9.369, 6.932, 14.63], [5.33, 4.628, 15.325], [7.177, 6.365, 14.507]]}, "structure_after_r2SCAN": {"cell_angstrom": [10.5, 10.5, 28.0], "elements": "O Si O Si O O Si Si O Si O Si O O O O Si O O O O Si Si O O O Si O O O O O Si O O O O Si O O O O Si O O Si Si Si O O O Si O O Si O O O O O O Si Si O O O O O Si Si Si Si O O O O O Hf O Hf O Hf O O O O Hf O O O Hf O O O Hf Hf O O O O O Hf O O O Hf O O O O O Hf Hf Hf Hf Hf Hf O O Hf O O O O Hf Hf O Hf O O Hf O Hf O O O O Hf Hf Hf O O O O O In O Ca O O Ca Ca In O Ca O O Ca Ca O O", "tags": "11000111100000111010100001100110101010001001010000001100100111111111110012121112111122121221121111122122122212211212212221221212222211112212121111111111111111111", "positions_angstrom": [[5.537, 9.883, 14.963], [7.61, 3.856, 10.446], [5.775, 4.204, 5.284], [0.482, 7.724, 5.927], [7.397, 4.171, 7.293], [3.01, 4.152, 9.78], [5.218, 10.317, 10.271], [4.546, 8.627, 14.641], [6.912, 5.179, 9.909], [7.151, 4.893, 5.847], [1.87, 5.605, 8.162], [2.647, 4.184, 8.172], [4.549, 8.046, 6.185], [10.038, 4.964, 7.158], [7.15, 2.688, 9.394], [9.256, 3.965, 10.565], [6.412, 6.65, 9.557], [0.224, 9.252, 5.382], [7.69, 7.622, 9.343], [6.677, 8.81, 7.298], [4.528, 1.209, 10.155], [1.114, 0.074, 5.835], [10.056, 5.0, 5.527], [2.691, 8.866, 8.088], [0.391, 0.531, 7.203], [8.974, 9.429, 14.07], [2.659, 5.399, 10.901], [0.072, 7.45, 7.502], [1.223, 1.496, 5.054], [10.155, 6.136, 9.642], [9.782, 9.331, 11.412], [8.544, 4.627, 5.023], [2.81, 8.464, 9.646], [0.797, 4.043, 5.047], [9.366, 5.897, 12.359], [3.434, 2.932, 5.338], [6.684, 10.118, 9.534], [5.918, 7.465, 6.816], [4.088, 4.281, 7.437], [10.306, 6.548, 5.045], [1.867, 0.843, 14.974], [8.363, 1.619, 7.388], [0.286, 5.98, 8.183], [1.148, 5.008, 11.376], [2.669, 10.062, 5.888], [5.88, 8.274, 12.052], [9.507, 0.617, 8.011], [7.537, 9.067, 8.643], [5.611, 6.534, 8.108], [2.092, 7.518, 5.875], [8.942, 9.605, 8.115], [4.738, 3.371, 6.241], [7.055, 3.409, 11.862], [10.085, 0.795, 9.596], [7.131, 2.637, 7.778], [1.788, 3.089, 7.3], [7.475, 8.372, 12.199], [5.706, 2.26, 7.011], [6.842, 6.506, 5.879], [4.832, 7.88, 13.231], [2.736, 6.929, 10.264], [0.405, 10.314, 10.741], [6.146, 6.329, 15.325], [5.628, 7.166, 10.874], [3.682, 5.077, 12.087], [1.612, 9.325, 10.309], [5.397, 9.84, 11.838], [4.276, 9.062, 9.838], [8.563, 9.554, 12.5], [10.088, 5.359, 11.068], [1.808, 2.898, 5.663], [3.081, 8.616, 6.522], [9.136, 5.138, 15.334], [2.07, 9.228, 22.528], [7.296, 3.344, 16.878], [5.57, 9.226, 22.524], [0.454, 5.707, 17.102], [0.562, 7.219, 18.309], [9.223, 8.18, 18.656], [3.821, 2.829, 22.09], [9.094, 2.907, 18.673], [3.781, 1.656, 18.357], [3.774, 5.571, 17.008], [9.242, 2.47, 14.006], [3.823, 4.298, 20.699], [7.322, 4.297, 20.708], [5.475, 4.269, 17.283], [2.079, 6.785, 22.472], [3.858, 10.57, 17.019], [0.32, 4.301, 20.712], [7.32, 2.824, 22.095], [0.243, 8.514, 16.578], [5.693, 0.401, 18.792], [9.07, 6.784, 22.48], [3.855, 6.96, 18.444], [0.326, 1.796, 18.436], [7.438, 0.544, 16.787], [5.481, 8.207, 18.41], [2.122, 5.777, 18.926], [2.074, 3.977, 22.52], [7.324, 1.572, 20.508], [5.789, 9.744, 17.088], [3.829, 6.826, 20.514], [0.313, 1.575, 20.514], [0.265, 3.179, 16.833], [5.573, 5.416, 20.996], [0.318, 9.547, 20.714], [7.323, 6.825, 20.517], [7.488, 8.503, 16.866], [3.819, 9.546, 20.707], [9.068, 3.976, 22.528], [9.133, 4.45, 17.116], [2.092, 4.381, 17.14], [3.822, 8.078, 22.101], [1.94, 9.921, 16.464], [0.32, 8.08, 22.108], [9.07, 5.416, 21.004], [2.079, 2.952, 18.586], [5.572, 1.532, 22.46], [7.32, 8.077, 22.104], [3.819, 1.572, 20.508], [9.054, 0.376, 18.877], [7.322, 9.544, 20.71], [5.572, 6.782, 22.474], [9.14, 9.641, 17.255], [0.319, 2.828, 22.098], [2.364, 8.208, 17.916], [5.571, 10.66, 20.991], [0.322, 6.827, 20.522], [9.068, 9.228, 22.532], [2.069, 10.664, 20.997], [5.568, 3.974, 22.521], [7.348, 7.114, 18.425], [0.135, 0.549, 16.822], [5.545, 2.87, 18.723], [8.812, 5.659, 18.739], [2.069, 1.536, 22.465], [9.069, 10.664, 20.998], [7.363, 1.885, 18.409], [2.073, 5.417, 20.998], [1.946, 4.087, 15.052], [9.066, 1.534, 22.471], [1.986, 0.425, 18.758], [5.596, 5.64, 18.896], [2.993, 8.987, 14.857], [3.704, 4.094, 14.024], [5.044, 7.506, 15.739], [7.494, 0.862, 14.443], [0.954, 0.863, 11.828], [6.832, 5.95, 16.775], [2.958, 0.499, 13.055], [9.466, 2.006, 11.845], [0.555, 2.4, 14.906], [4.106, 2.35, 13.126], [4.798, 3.071, 11.175], [3.885, 3.026, 16.807], [7.944, 0.516, 12.29], [7.924, 4.514, 13.664], [9.387, 7.17, 14.411], [5.44, 4.846, 15.019], [7.173, 6.657, 14.195]]}, "run_times": ["melt and quench of 2 cells with the learned potential PET-MAD, 64 runs (161 atoms): 2,178 to 7,550 s each on 4 vCPUs (AMD EPYC, Intel Xeon).", "r²SCAN relaxation, 127 runs (161 atoms): 115 to 838 s each on 16 vCPUs (AMD EPYC, Intel Xeon).", "HSE06 single point, 4 runs (161 atoms): 594 to 730 s each on 16 vCPUs (AMD EPYC)."]}